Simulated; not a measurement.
{"formula": "Cs2PtSb2", "space_group": "Cmcm", "property": "dielectric response", "method": {"name": "r²SCAN perturbation theory for the field, and r²SCAN+rVV10 finite displacements for the vibrations, at 0 K", "program": "dft", "known_error": "In our tests against measurements, in r²SCAN, electronic permittivities over 5, in transition metals' compounds, were typically 16% too high (12 crystals), and static ones under 20 in those compounds were 13% off (10, mostly measured at room temperature)."}, "notes": ["In our tests on crystals that have gaps under 1.5 eV and no Pb or Bi, the electronic permittivity was up to 40% off.", "The indices and the reflectance, at normal incidence, hold well below the gap and above the vibrations, and the polarisability is by Clausius and Mossotti's relation. A single permittivity is a mean over directions, and the single index and the reflectance follow from the mean electronic permittivity. The principal indices are listed lowest first, and the birefringence is their spread.", "Tensors have x along a and y in the plane of a and b, and a Born tensor is that of the atom at its site's listed position, with a row for each direction of the field. An element's sites are numbered in the structure's order.", "The listed frequencies are harmonic, at Γ and transverse, with each degenerate set given once. Stability away from Γ wasn't calculated.", "The values leave out spin–orbit coupling.", "The remaining notes are on the crystal's structure and ground state.", "Without spin–orbit coupling, a narrow gap in r²SCAN+rVV10 of a compound of Sb, Te, Hg or Tl can be too wide as well as too narrow."], "caution": "Some of these results are doubtful; see the notes after them.", "structure": {"cell": {"a": 7.438, "b": 15.009, "c": 6.873}, "sites": [["Cs", "4c", 0, 0.1972, 0.25], ["Cs", "4c", 0, 0.6042, 0.25], ["Pt", "4a", 0, 0, 0], ["Sb", "8g", 0.1884, 0.9015, 0.25]], "relaxed_in": "r²SCAN+rVV10", "starting_structure": "a calculated one from the Materials Project"}, "values": {"static_permittivity": 12.7, "electronic_permittivity": 8.26, "ionic_permittivity": 4.49, "refractive_index": 2.87, "principal_refractive_indices": [2.553, 2.869, 3.168], "birefringence": 0.615, "reflectance_below_the_gap": 0.234, "electronic_polarisability_Å3_per_formula_unit": 32.4, "static_permittivity_tensor": [[14.7, 0, 0], [0, 9.19, 0], [0, 0, 14.4]], "electronic_permittivity_tensor": [[8.23, 0, 0], [0, 6.52, 0], [0, 0, 10.0]], "born_charges_e": [{"site": "Cs1", "mean": 1.31, "tensor": [[0.77, 0, 0], [0, 1.76, 0], [0, 0, 1.4]]}, {"site": "Cs2", "mean": 1.41, "tensor": [[1.81, 0, 0], [0, 1.09, 0], [0, 0, 1.32]]}, {"site": "Pt", "mean": -0.49, "tensor": [[1.12, 0, 0], [0, -0.93, -0.59], [0, 0.42, -1.65]]}, {"site": "Sb", "mean": -1.11, "tensor": [[-1.85, 0.79, 0], [1.22, -0.96, 0], [0, 0, -0.54]]}], "infrared_active_frequencies_cm-1": [27, 38, 49, 52, 55, 66, 69, 71, 86, 115, 138, 178, 214], "permittivity_that_each_adds": [0.77, 0.65, 0.21, 0.4, 0.7, 0.25, 0.4, 0.35, 0.37, 0.33, 0.01, 0.0, 0.05], "other_optical_frequencies_cm-1": [18, 32, 41, 42, 49, 58, 72, 72, 104, 113, 118, 128, 132, 209], "highest_polar_longitudinal_frequency_cm-1": 216}, "ground_state": {"method": "r²SCAN+rVV10", "program": "dft", "energy_above_hull_meV_per_atom": 0, "magnetic_order": "none"}, "notes_on_the_results": {"notes": ["The least direct gap is only 0.99 eV in r²SCAN+rVV10, whose gaps are usually too narrow, so the electronic permittivity and the figures that grow with it may be too large. In our tests r²SCAN's ε∞ was 7% above measurement in GaAs, but 29% in Cu₂O, whose band edge has d states.", "Of the 4.49 that the ions add to the mean permittivity, 0.77 comes from the vibration at 27 cm⁻¹ (kinetic energy 43% Pt, 31% Cs and 26% Sb), 0.70 from that at 55 cm⁻¹ (51% Sb and 49% Cs) and 0.65 from that at 38 cm⁻¹ (88% Cs). The polar vibrations' mean frequency, weighted by what each adds and taken over inverse squares, is 44 cm⁻¹.", "The lowest optical vibration's kinetic energy is 75% Pt and 25% Sb, and the highest one's 68% Sb and 32% Pt.", "The lowest frequency is too near zero to tell whether the crystal would distort, since for such a vibration a real one under 20 cm⁻¹ can't be told from an imaginary one.", "The structure's symmetry forbids piezoelectricity."]}, "run_times": {"this_property": ["r²SCAN+rVV10 finite-difference Γ-point phonons with their ground state (10 atoms, 72 k-points): 67 s on 16 vCPUs (AMD EPYC).", "r²SCAN DFPT permittivity and Born charges with their ground state (10 atoms, 72 k-points, 252-point k-mesh for the density and further k-points of its own for the field's response): 3.1 min on 16 vCPUs (AMD EPYC).", "Together these used 68 vCPU-minutes."]}}